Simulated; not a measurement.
{"formula": "Li2Cr(AsO4)(CO3)", "space_group": "P2_1/m", "property": "band gap", "method": {"name": "HSE06, without phonons or spin–orbit coupling", "program": "dft", "known_error": "In our tests on 44 magnetic insulators of 3d metals, HSE06 missed the measured gap, mostly an edge of absorption, by 0.7 eV on average, and was usually too wide."}, "notes": ["Whether the gap is direct is judged in the zone of the magnetic cell, which is twice as large as the crystal's primitive cell and folds its bands.", "Excitations within a partly filled d shell can absorb light far below this gap.", "The remaining notes are on the crystal's structure and ground state.", "r²SCAN+U can choose the wrong magnetic order, or give one to a crystal that really has none."], "structure": {"cell": {"a": 5.036, "b": 6.48, "c": 8.442, "beta": 93.65}, "sites": [["Li", "4f", 0.2168, 0.0069, 0.2842], ["Cr", "2e", 0.7933, 0.25, 0.1669], ["C", "2e", 0.7239, 0.25, 0.4478], ["As", "2e", 0.2805, 0.25, 0.9183], ["O", "2e", 0.1613, 0.25, 0.1014], ["O", "2e", 0.5276, 0.25, 0.3384], ["O", "2e", 0.6164, 0.25, 0.9492], ["O", "2e", 0.6913, 0.25, 0.5934], ["O", "2e", 0.9577, 0.25, 0.3893], ["O", "4f", 0.171, 0.0477, 0.8098]], "relaxed_in": "r²SCAN+U (U = 1 eV on Cr)", "starting_structure": "a calculated one from the Materials Project"}, "values": {"band_gap_eV": 4.91, "gap_type": "direct", "least_direct_gap_eV": 4.91, "sizes_of_the_largest_moments_within_atomic_spheres_μB": {"Cr": 2.44}}, "ground_state": {"method": "r²SCAN+U", "program": "dft", "energy_above_hull_meV_per_atom": 43, "band_gap_eV": 3.38, "magnetic_order": "antiferromagnetic"}, "notes_on_the_results": {"notes": ["The remaining notes are on the crystal's structure and ground state.", "In rougher runs, whose k-points may differ, another magnetic order lies level with the one that is given, and has a gap in r²SCAN+U that is about 0.3 eV wider."]}, "run_times": {"this_property": ["HSE06 single point with band energies (48 atoms, 12 k-points, bands at 4 k-points, spin-polarised): 1.7 min on 16 vCPUs (Intel Xeon)."]}}